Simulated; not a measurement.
{"material": "amorphous SiO₂/largely crystalline HfO₂ with an oxide layer of 50% Mo and 50% Ti", "family": "dipole layers between amorphous silica and largely crystalline hafnia", "design": {"dopant": "Mo", "codopant": "Ti", "share": 50}, "added_cations_1e14_per_cm2": {"Mo": 3.63, "Ti": 3.63}, "method": "Learned potentials made this structure. NEP89 quenched the two films, and PET-MAD relaxed them, and then, with every mass set to 25 u, melted the middle of the stack at 5000 K, held it at 3200 K for 4.5 ps, cooled it to 1400 K in 9 ps and then to 100 K, and relaxed it. r²SCAN at 500 eV (PAW, Γ point, dipole correction) then relaxed it for up to 12 steps, towards 0.12 eV/Å. Atoms tagged 0 stayed where the potentials put them, and those tagged 2 moved as one body. The undoped stacks' and crystalline oxides' values were calculated beforehand in the DFT code, with the same PAW files. A threshold shift is the vacuum step of a blank, which is the same stack with a layer of HfO₂, less this stack's.", "check_against_measurements": "This method missed its check: for six elements, differences between mean shifts were 0.32 V off, where 0.25 was allowed and predicting no change gives 0.44. That supports a large change's direction, and not its size. The other quantities are unchecked. No measured shift was compared for Mo. Measured with Ti alone, in other stacks: about +0.25 V for 1 nm of its oxide (Maeng et al., Applied Physics Letters 96, 082905, 2010).", "limits": "There is no silicon channel, gate metal or fixed charge, and the layer was put at the interface by hand. The potentials have no explicit long-range electrostatics. PET-MAD's energies favour large dipoles more than r²SCAN's do, so it probably exaggerates differences between layers. The slab's free faces can set its gap. The melt's height is fixed by an assumed volume for each oxide, which the added thickness mostly repeats.", "note": "This is one small glass. Its step scatters from glass to glass by 0.6 to 1.2 V, depending on the layer, so only the mean of many is a prediction. A state's shares are as the DFT code divides it among the atoms, and another division would give other shares.", "zero_of_the_shifts": "The blank only adds HfO₂ to HfO₂, which should shift nothing, yet its vacuum step lies 0.26 ± 0.05 V from that of the stack with no layer, for an unknown cause. So the zero of these shifts is unsure by about that much, and those from the blank were mostly more negative than the measured ones.", "threshold_shift_of_all_cells_V": {"mean": -0.268, "standard_error": 0.067, "cells": 127, "mean_from_the_stack_with_no_layer": -0.002}, "r2SCAN": {"vacuum_step_hafnia_less_silica_eV": -1.971, "slab_gap_eV": 2.224, "highest_filled_state_shares": {"O": 0.94, "Si": 0.01, "Hf": 0.04, "Mo": 0.01, "Ti": 0.0}, "lowest_empty_state_shares": {"O": 0.38, "Si": 0.0, "Hf": 0.05, "Mo": 0.56, "Ti": 0.01}, "threshold_shift_V": 0.695, "largest_force_left_eV_per_angstrom": 0.131, "dopants": {"Mo": {"effective_coordination_number": 4.48, "oxygen_bond_angstrom": 1.817, "share_of_its_oxygens_on_Si": 0.11, "share_of_its_oxygens_on_Hf": 0.63}, "Ti": {"effective_coordination_number": 4.52, "oxygen_bond_angstrom": 1.878, "share_of_its_oxygens_on_Si": 0.16, "share_of_its_oxygens_on_Hf": 0.63}}, "Si_O_Si_bridges": 45, "oxygens_on_one_Si": 6, "O_O_bonds": 0}, "structure_from_the_learned_potentials": {"cell_angstrom": [10.5, 10.5, 30.0], "elements": "O O O O O O Si O Si Si Si O O O O O Si Si Si O O O O O O Si Si Si O O O Si O O O O Si O O O O Si O O O O Si Si O O Si Si O O Si O O O O O Si Si Si Si O O O Si O O O Si O O Hf O O Hf Hf Hf O O O Hf O O O O Hf O O O Hf O O Hf O O O O Hf O Hf O O Hf O O O O O O Hf Hf Hf O Hf Hf O O O Hf Hf O Hf O O O Hf O Hf O O O O O O O O Hf Hf O O Hf O O O O Mo O O O O O O O O O Ti Ti Mo O O Mo O O O Mo Ti Ti O O", "tags": "0100011001001011101011011001110111101000011011110111000011000001101010102222111211211221221221212221112212222111221111111222111212112121212222111111111111111111111111111111", "positions_angstrom": [[2.609, 7.785, 8.361], [6.634, 5.862, 11.674], [5.663, 5.964, 8.578], [4.306, 8.141, 6.413], [8.296, 1.01, 6.25], [7.47, 8.334, 11.931], [9.238, 0.453, 12.368], [8.242, 5.737, 7.573], [5.286, 4.387, 8.512], [0.079, 5.375, 11.901], [10.488, 8.053, 6.527], [6.395, 3.799, 7.502], [3.908, 2.623, 12.149], [2.153, 3.563, 5.793], [5.18, 3.745, 10.0], [1.242, 9.884, 9.47], [4.264, 3.257, 13.623], [8.825, 5.439, 6.087], [1.314, 8.287, 9.165], [3.838, 4.085, 7.85], [4.29, 1.334, 9.855], [5.02, 2.336, 14.699], [0.274, 1.742, 6.083], [9.613, 1.958, 12.779], [5.256, 9.656, 12.738], [6.728, 1.001, 6.58], [0.624, 3.317, 6.327], [4.42, 8.548, 13.597], [7.882, 7.009, 9.741], [9.562, 0.076, 10.834], [6.477, 1.127, 8.208], [5.498, 0.402, 9.293], [5.423, 7.186, 18.963], [6.398, 10.334, 10.492], [3.9, 6.239, 11.479], [6.797, 8.0, 7.597], [1.014, 3.479, 9.514], [1.538, 8.068, 6.009], [9.853, 0.628, 8.277], [2.889, 5.972, 6.338], [6.051, 10.086, 6.156], [2.52, 7.079, 11.823], [0.584, 1.997, 9.996], [4.785, 4.361, 5.433], [2.987, 8.279, 12.821], [2.578, 3.451, 9.978], [3.952, 2.782, 10.525], [0.091, 0.508, 9.672], [9.567, 6.902, 5.789], [0.282, 4.597, 10.457], [6.662, 9.736, 11.965], [7.847, 6.884, 11.34], [9.976, 4.324, 5.757], [4.895, 9.647, 8.477], [7.15, 6.618, 8.39], [6.222, 2.207, 5.596], [9.154, 2.174, 18.443], [1.588, 7.619, 10.601], [7.487, 4.775, 5.324], [0.604, 3.731, 7.881], [3.409, 4.463, 6.316], [5.507, 8.925, 7.159], [6.265, 3.812, 5.882], [5.216, 5.949, 12.443], [1.454, 6.042, 12.449], [0.049, 7.833, 8.179], [10.219, 9.99, 13.274], [2.859, 7.511, 6.777], [9.321, 6.39, 11.775], [9.984, 9.557, 6.178], [7.679, 0.253, 12.7], [9.77, 0.587, 6.67], [8.776, 3.638, 22.662], [1.783, 8.889, 22.669], [7.026, 10.303, 23.148], [3.526, 1.243, 24.676], [3.708, 2.228, 20.373], [3.418, 0.692, 18.861], [1.836, 3.338, 20.49], [5.278, 2.39, 24.25], [2.857, 3.777, 14.384], [8.876, 8.221, 16.317], [3.532, 8.934, 24.627], [1.606, 8.73, 17.155], [7.79, 5.678, 17.471], [1.78, 6.168, 22.86], [7.029, 6.494, 24.672], [0.018, 4.744, 21.068], [7.028, 5.053, 23.146], [1.779, 3.64, 22.665], [4.344, 8.978, 15.124], [5.281, 3.636, 22.663], [3.528, 10.302, 23.151], [8.802, 9.89, 18.861], [8.778, 8.887, 22.666], [8.622, 3.653, 17.156], [0.03, 6.494, 24.674], [5.277, 0.916, 22.862], [7.029, 1.244, 24.672], [10.407, 9.961, 20.959], [10.47, 0.74, 19.156], [1.677, 1.884, 18.926], [8.777, 2.391, 24.247], [3.53, 3.685, 24.621], [3.53, 4.721, 20.941], [1.78, 7.638, 24.252], [1.779, 0.917, 22.861], [0.028, 1.245, 24.674], [3.53, 6.492, 24.672], [3.48, 10.021, 20.994], [1.669, 5.02, 19.242], [7.066, 2.353, 20.483], [0.028, 10.304, 23.15], [3.529, 5.053, 23.146], [8.826, 3.284, 20.538], [10.494, 2.168, 20.738], [5.371, 3.352, 20.58], [3.723, 5.877, 19.059], [4.948, 9.78, 18.86], [7.854, 6.31, 14.686], [0.841, 1.5, 14.827], [5.279, 7.64, 24.248], [1.778, 2.39, 24.25], [0.028, 8.935, 24.625], [5.243, 8.71, 20.512], [0.358, 7.287, 20.729], [5.63, 6.852, 16.189], [8.778, 0.914, 22.859], [1.893, 8.676, 20.695], [5.277, 8.888, 22.663], [4.742, 8.592, 17.059], [7.197, 4.876, 20.946], [5.279, 6.165, 22.857], [4.427, 1.889, 17.687], [7.026, 8.936, 24.622], [3.251, 4.726, 17.234], [7.028, 3.687, 24.624], [6.885, 7.465, 20.863], [0.026, 3.686, 24.621], [0.028, 5.054, 23.147], [8.779, 7.64, 24.251], [8.779, 6.166, 22.86], [6.736, 3.316, 17.104], [8.57, 8.794, 20.581], [0.527, 7.032, 18.067], [9.368, 4.593, 18.957], [8.862, 0.173, 15.373], [10.275, 4.431, 13.178], [2.163, 4.716, 15.835], [8.739, 6.964, 19.496], [3.125, 10.012, 17.118], [5.259, 7.17, 13.482], [1.198, 8.988, 15.207], [0.163, 10.348, 17.082], [6.971, 9.927, 21.023], [6.789, 8.677, 17.238], [3.147, 7.455, 17.732], [5.088, 4.593, 13.29], [6.937, 6.137, 19.551], [10.124, 2.987, 14.184], [10.493, 6.044, 19.442], [1.956, 6.352, 15.454], [3.42, 7.425, 20.483], [7.436, 6.949, 16.193], [8.749, 3.098, 15.265], [1.587, 9.719, 19.045], [6.791, 0.598, 16.706], [0.09, 10.411, 15.061], [8.168, 9.866, 17.05], [5.714, 2.003, 16.434], [0.527, 4.034, 16.145], [5.442, 4.759, 19.14]]}, "structure_after_r2SCAN": {"cell_angstrom": [10.5, 10.5, 30.0], "elements": "O O O O O O Si O Si Si Si O O O O O Si Si Si O O O O O O Si Si Si O O O Si O O O O Si O O O O Si O O O O Si Si O O Si Si O O Si O O O O O Si Si Si Si O O O Si O O O Si O O Hf O O Hf Hf Hf O O O Hf O O O O Hf O O O Hf O O Hf O O O O Hf O Hf O O Hf O O O O O O Hf Hf Hf O Hf Hf O O O Hf Hf O Hf O O O Hf O Hf O O O O O O O O Hf Hf O O Hf O O O O Mo O O O O O O O O O Ti Ti Mo O O Mo O O O Mo Ti Ti O O", "tags": "0100011001001011101011011001110111101000011011110111000011000001101010102222111211211221221221212221112212222111221111111222111212112121212222111111111111111111111111111111", "positions_angstrom": [[2.609, 7.785, 8.361], [6.587, 5.811, 11.584], [5.663, 5.964, 8.578], [4.306, 8.141, 6.413], [8.296, 1.01, 6.25], [7.383, 8.312, 11.918], [9.073, 0.393, 12.36], [8.242, 5.737, 7.573], [5.286, 4.387, 8.512], [-0.051, 5.256, 11.925], [10.488, 8.053, 6.527], [6.395, 3.799, 7.502], [3.803, 2.525, 12.032], [2.153, 3.563, 5.793], [5.15, 3.735, 9.994], [1.184, 9.808, 9.562], [4.182, 3.14, 13.485], [8.825, 5.439, 6.087], [1.298, 8.232, 9.176], [3.838, 4.085, 7.85], [4.208, 1.36, 9.707], [4.703, 2.065, 14.561], [0.274, 1.742, 6.083], [9.562, 1.85, 12.8], [5.143, 9.528, 12.748], [6.728, 1.001, 6.58], [0.624, 3.317, 6.327], [4.305, 8.364, 13.522], [7.893, 7.018, 9.735], [9.475, 0.057, 10.832], [6.477, 1.127, 8.208], [5.455, 0.423, 9.261], [4.999, 6.678, 19.03], [6.261, 10.34, 10.511], [3.818, 6.013, 11.457], [6.797, 8.0, 7.597], [0.948, 3.441, 9.51], [1.538, 8.068, 6.009], [9.853, 0.628, 8.277], [2.889, 5.972, 6.338], [6.051, 10.086, 6.156], [2.437, 6.872, 11.765], [0.603, 1.936, 10.002], [4.785, 4.361, 5.433], [2.903, 8.091, 12.726], [2.516, 3.501, 9.938], [3.879, 2.781, 10.426], [0.048, 0.463, 9.694], [9.567, 6.902, 5.789], [0.143, 4.495, 10.475], [6.532, 9.697, 11.956], [7.794, 6.863, 11.325], [9.976, 4.324, 5.757], [4.895, 9.647, 8.477], [7.15, 6.618, 8.39], [6.222, 2.207, 5.596], [8.749, 1.678, 18.407], [1.529, 7.425, 10.543], [7.487, 4.775, 5.324], [0.604, 3.731, 7.881], [3.409, 4.463, 6.316], [5.507, 8.925, 7.159], [6.265, 3.812, 5.882], [5.179, 5.779, 12.368], [1.363, 5.877, 12.438], [0.049, 7.833, 8.179], [9.807, 9.818, 13.338], [2.859, 7.511, 6.777], [9.233, 6.332, 11.831], [9.984, 9.557, 6.178], [7.494, 0.284, 12.661], [9.77, 0.587, 6.67], [8.369, 3.137, 22.588], [1.376, 8.388, 22.595], [6.619, 9.801, 23.073], [3.119, 0.742, 24.602], [3.342, 1.76, 20.235], [2.969, 0.222, 18.778], [1.438, 2.873, 20.4], [4.871, 1.889, 24.176], [2.835, 3.867, 14.159], [8.189, 7.812, 15.93], [3.124, 8.433, 24.553], [1.332, 8.251, 16.981], [7.218, 5.12, 17.468], [1.372, 5.666, 22.785], [6.622, 5.992, 24.597], [-0.383, 4.253, 20.973], [6.62, 4.551, 23.072], [1.371, 3.138, 22.591], [4.105, 8.716, 15.051], [4.874, 3.135, 22.589], [3.12, 9.801, 23.077], [8.409, 9.422, 18.771], [8.37, 8.386, 22.591], [8.065, 3.122, 17.168], [-0.378, 5.992, 24.6], [4.869, 0.414, 22.788], [6.621, 0.743, 24.598], [10.017, 9.446, 20.863], [10.086, 0.234, 19.081], [1.259, 1.446, 18.865], [8.37, 1.889, 24.173], [3.122, 3.184, 24.547], [3.122, 4.233, 20.875], [1.373, 7.137, 24.177], [1.371, 0.416, 22.787], [-0.38, 0.744, 24.6], [3.123, 5.99, 24.598], [3.07, 9.539, 20.96], [1.284, 4.55, 19.135], [6.678, 1.908, 20.37], [-0.379, 9.802, 23.076], [3.121, 4.551, 23.071], [8.462, 2.797, 20.46], [10.099, 1.671, 20.691], [4.981, 2.895, 20.498], [3.334, 5.452, 18.989], [4.546, 9.379, 18.863], [7.457, 5.458, 14.746], [0.423, 1.216, 14.98], [4.872, 7.138, 24.173], [1.371, 1.888, 24.175], [-0.38, 8.434, 24.551], [4.836, 8.236, 20.466], [-0.008, 6.764, 20.674], [5.244, 6.54, 16.017], [8.371, 0.413, 22.785], [1.486, 8.208, 20.615], [4.869, 8.386, 22.588], [4.513, 8.335, 16.99], [6.785, 4.407, 20.876], [4.872, 5.663, 22.783], [3.866, 1.44, 17.453], [6.618, 8.434, 24.548], [3.03, 4.452, 17.086], [6.621, 3.185, 24.549], [6.523, 7.006, 20.817], [-0.382, 3.185, 24.546], [-0.379, 4.553, 23.073], [8.372, 7.138, 24.176], [8.372, 5.665, 22.786], [6.297, 2.447, 17.004], [8.155, 8.314, 20.492], [0.176, 6.622, 18.016], [8.991, 4.11, 18.842], [8.415, -0.102, 15.614], [10.124, 4.312, 13.2], [2.047, 4.634, 15.642], [8.368, 6.481, 19.416], [2.786, 9.6, 16.999], [5.196, 7.008, 13.405], [0.735, 8.695, 15.114], [-0.109, 9.86, 17.104], [6.572, 9.458, 20.95], [6.517, 7.951, 17.656], [2.922, 7.119, 17.698], [5.164, 4.382, 13.183], [6.535, 5.673, 19.483], [9.978, 2.864, 14.248], [10.11, 5.581, 19.349], [1.684, 6.317, 15.545], [2.988, 6.947, 20.443], [7.007, 6.37, 16.09], [8.564, 2.909, 15.307], [1.296, 9.278, 18.97], [5.916, -0.365, 16.566], [-0.359, 10.139, 15.153], [7.569, 9.287, 17.053], [5.135, 1.328, 16.248], [0.529, 3.768, 15.852], [5.032, 4.27, 19.048]]}, "run_times": ["melt and quench of 2 cells with the learned potential PET-MAD, 64 runs (172 atoms): 2,129 to 6,232 s each on 4 vCPUs (AMD EPYC, Intel Xeon).", "r²SCAN relaxation, 128 runs (172 atoms): 163 to 1,168 s each on 16 vCPUs (AMD EPYC, Intel Xeon).", "HSE06 single point, 4 runs (172 atoms): 788 to 1,011 s each on 16 vCPUs (AMD EPYC)."]}